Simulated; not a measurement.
{"formula": "Ag2TcCl4F2", "space_group": "C2/m", "property": "magnetic ground state among collinear orders", "method": {"name": "r²SCAN+rVV10", "program": "dft", "known_error": "On insulators without a U in our tests, it told rightly whether a magnet has a net moment or is an antiferromagnet in 124 of 135, missed measured ordered moments by 0.4 μB on average, and gave an order to 9 of 22 that really have none. Its competing phases and elements may have used any of our builds. Put on one zero, their energies agreed within 0.13 meV per atom in nine of ten, but about one magnetic run in fifty ended in another state."}, "notes": ["The moments are spins alone, and a site's is that within a sphere whose radius is about 0.4 of its atom's shortest bond. That holds only a third to three quarters of a 4d or 5d ion's spin.", "Without a U, the gap in r²SCAN+rVV10 of a compound with moments on an open d shell can be several times too narrow."], "caution": "Some of these results are doubtful; see the notes after them.", "values": {"magnetic_order": "antiferromagnetic", "kind_of_order_is_decided_in_this_method": true, "net_moment_μB_per_formula_unit": 0.0, "site_moments_μB": {"Tc": [1.57, -1.57], "F": [0.12, -0.12]}, "list_of_orders": [{"order": "the ground state's order (spins opposed in all of the Tc–Tc pairs at 4.75 Å and half at 6.19 Å)", "energy_meV_per_magnetic_atom": -12.4}, {"order": "spins opposed in none of the Tc–Tc pairs at 4.75 Å and half at 6.19 Å", "energy_meV_per_magnetic_atom": -10.6}, {"order": "spins opposed in all of the Tc–Tc pairs at 4.75 Å and all at 6.19 Å", "energy_meV_per_magnetic_atom": -5.8}, {"order": "spins opposed in none of the Tc–Tc pairs at 4.75 Å and all at 6.19 Å", "energy_meV_per_magnetic_atom": -3.4}, {"order": "parallel spins", "energy_meV_per_magnetic_atom": 0}]}, "structure": {"cell": {"a": 10.425, "b": 6.684, "c": 4.746, "beta": 93.81}, "sites": [["Ag", "4i", 0.34, 0, 0.2501], ["Tc", "2a", 0, 0, 0], ["Cl", "8j", 0.1234, 0.2581, 0.2296], ["F", "4i", 0.1248, 0, 0.724]], "relaxed_in": "r²SCAN+rVV10", "starting_structure": "a calculated one from the Alexandria database"}, "ground_state": {"method": "r²SCAN+rVV10", "program": "dft", "energy_above_hull_meV_per_atom": 75}, "notes_on_the_results": {"notes": ["By their coarse meshes of k-points, the list's energies can be several meV off.", "The crystal's relaxation moved far from the starting structure.", "The crystal's strongest bonds, judged by their lengths, formed layers before its relaxation, and now form a three-dimensional network.", "Spins are opposed in all of the Tc–Tc pairs at 4.75 Å and in half at 6.19 Å. The spins form alternating (1 1 −1) layers, 3.7 Å apart.", "This is the lowest state found from 11 collinear starts. The list's distances and energies, per Tc, are from rougher runs with fewer k-points, on the structure relaxed from parallel spins. With the two compared states relaxed and with the full k-points, this state lies 12.4 meV per Tc below parallel spins. The list leaves out further states, from −1.4 up."]}}